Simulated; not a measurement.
{"formula": "CrGe", "space_group": "P2_13", "property": "dilute substitutional solute", "of": {"solute": "As"}, "method": {"name": "r²SCAN supercell, relaxed in a fixed cell and corrected for its strain", "program": "dft", "known_error": "In pure non-magnetic metals, plain r²SCAN missed 22 measured heats of solution by 0.13 eV on average and up to 0.5, 32 changes of volume by 0.6 Å³ and up to 3.8, with transition metals' the worst, and 18 bindings with a vacancy by 0.07 eV and up to 0.2, and all three heats at saturation were 0.3 to 0.7 eV too high; no compound was checked; no magnet was checked in this functional."}, "notes": ["One atom of As took the place of one of Ge or Cr in an antiferromagnetic supercell of 64 atoms that repeats every 9.8 Å, and the atoms were relaxed in the fixed cell. Each of two unlike sites was calculated.", "The remaining notes are on the crystal's structure and ground state.", "r²SCAN puts the magnetic metals Cr, Fe and Co too low in energy beside many of their compounds, so one that has been made can seem unstable, most of all where that element is among its competing phases.", "A non-collinear magnetic order, of which none was calculated, may be lower.", "r²SCAN can give a metal moments that are too large, or that the real one lacks, and can choose the wrong order.", "r²SCAN's large moments on Cr made several metals' volumes over 5% too large in our tests."], "caution": "The crystal's structure or ground state is in some doubt; see the notes after the results.", "values": {"replaces": "Ge", "heat_of_solution_from_its_element_eV": -0.18, "chemical_potential_of_the_replaced_atom_for_that_heat_from_its_element_eV": 0.0, "heat_of_solution_at_saturation_eV": 0.61, "change_of_volume_Å3_per_solute_atom": 1.2}, "structure": {"cell": {"a": 4.895}, "sites": [["Cr", "4a", 0.1128, 0.1128, 0.1128], ["Ge", "4a", 0.4039, 0.4039, 0.4039]], "relaxed_in": "r²SCAN", "starting_structure": "a calculated one from the Materials Project"}, "ground_state": {"method": "r²SCAN", "program": "dft", "energy_above_hull_meV_per_atom": 69, "magnetic_order": "antiferromagnetic"}, "notes_on_the_results": {"notes": ["Its heat of solution on Ge is −0.18 eV, counted from black As (space group Cmce, not its usual form), so dissolving it gives off heat. By these energies the host lies above a mixture of other phases, and so can't grow in equilibrium. The conditions that those would set stand in for its growth, with a chemical potential, counted from the element at 0 K, of 0.00 eV for Ge. The heat would be 1.86 eV on Cr. At saturation the heat on Ge is 0.61 eV, with chemical potentials, counted from the elements at 0 K, of −0.79 eV for As and 0.00 eV for Ge, in equilibrium with elemental Ge, solid Cr₅Ge₃ from the Materials Project and solid CrAs from the Materials Project. The higher the heat at saturation, the less dissolves. The host lies 69 meV per atom above its competing phases of other formulas, and is taken as level with them for the chemical potentials, which is a convention: setting them by the host and some of those phases could move a heat by many times that much.", "With the As on Ge, relaxing moves the nearest atoms: 7 Cr by 0.03 Å inwards on average; 2 Ge by 0.05 Å outwards. The As ends 0.05 Å off the site, and as nearest neighbours has 7 Cr at 2.46 to 2.72 Å and 2 Ge at 2.99 to 3.05 Å. By the cell's stress and the host's bulk modulus, each atom of As would swell the crystal by 1.2 Å³, or 8% of a mean atom's volume. The As itself has next to no moment. The cell has a net moment of 0.12 μB.", "On Cr the As would change the volume by +14.0 Å³, ends 0.62 Å off the site, and has 7 Ge at 2.55 to 3.00 Å and 3 Cr at 2.56 to 2.72 Å.", "No site between the atoms was calculated. Each cell was relaxed again after the As had been pushed 0.3 Å off its place, so that no symmetry could hold it. That gained no more than 0.02 eV. A lower form may still have been missed. Zero-point motion and the entropy of vibrations are left out.", "The remaining notes are on the crystal's structure and ground state.", "In its magnetic order, a distortion strains the crystal by up to 0.4% and shifts atoms by up to 0.07 Å, which is averaged out in the structure that is given."]}, "run_times": {"this_property": ["Choice of a supercell: 3 s on 16 vCPUs (Intel Xeon).", "r²SCAN single point (8 atoms, 1,536 k-points, spin-polarised): 58 s on 16 vCPUs (AMD EPYC).", "r²SCAN single point, 4 runs (spin-polarised): from 46 s (8 atoms, 1,536 k-points) to 13 min (64 atoms, 192 k-points) on 16 vCPUs (AMD EPYC), summing to 26 min.", "r²SCAN relaxation in a fixed cell, 6 runs (64 atoms, 3×3×3 k-mesh, spin-polarised): from 3.1 min (4 steps) to 5.3 min (7 steps) on 16 vCPUs (AMD EPYC), summing to 25 min.", "Together these used 14 vCPU-hours.", "Its runs, timed or not, include those on the perfect crystal, but not any shared ones behind its elements' energies and its competing phases."]}}